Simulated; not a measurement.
{"step": "H2* → 2 H*", "covered_by": "PhEt*, 2 in the cell, or 1.1 a nm²", "abbreviations": {"PhEt": "ethylbenzene, C8H10"}, "face": "Mo(110)", "about": "Part of a network of reactions for the thermal atomic layer deposition of Mo on itself. The slab was cut from the crystal at rev-vdW-DF2's lattice (a = 3.149 Å), and is 6.7 Å thick, with its lowest 50% of atoms held. In rev-vdW-DF2's tests of this slab with Cl, CO and an adatom, a finer k-mesh than the energies' moved an energy of adsorption by up to 0.03 eV (1.5%), a wider cell (where the site was the same) by 0.02 eV (0.8%), and more held layers by 0.02 eV (0.9%), where the percentages are of those energies' mean size. ", "method": "Plane-wave PAW DFT in our DFT code. rev-vdW-DF2 made the structures and vibrations, from starts that learned potentials proposed, and r²SCAN+rVV10, optB88-vdW and RPBE are single points on those structures. optB88-vdW is close kin to rev-vdW-DF2, so their agreement shows little. RPBE has no dispersion, so it binds large fragments too weakly, to the slab and to each other. A star marks what is adsorbed. Energies are electronic, with no zero-point energy unless they say so. PET-MAD ran with D3 dispersion. The slab is Mo100, with its lowest 50 atoms held, in a cell of 1.75 nm² by 25 Å, with a dipole correction. Its k-mesh is 2×2 shifted for structures and 3×3 for energies, which are extrapolated from a Gaussian smearing of 0.2 eV. Each energy had a search for lower electronic states. rev-vdW-DF2's also tested for a magnet, and the other methods have spin only where it found one. In a bond or a structure the slab's atoms are marked (s) and the layer's (l), and z is from the slab's highest atom under the layer alone. Atoms count as bonded within 1.22 times the sum of their covalent radii plus 0.1 Å, and hollows of different stacking aren't told apart. Wavenumbers are with the slab held still, so by the reduced mass the stretch of a bond to one of its atoms is too low, by up to about half where that atom is much the lighter. The layer is held still too, so the stretch of a heavy atom's bond to one of its light atoms can be several times too low. The layer's copies are spectators, and whatever the equation names is added to them. Every structure has that same count, which stay whole on the slab but are arranged anew, and its energy is taken against the layer alone, as its own search arranged it, which needn't be the lowest way. What is added can squeeze the spectators into the rest of a small cell, which can cost more than on a wide face at this coverage. Only a metal atom that is added, bare or in a complex, may bond to spectators, and not if one of its ligands is their like. Any other bond to one counts as another species, and so as another step. Whether such a layer would form, or last at a process's temperature, isn't tested here. Each reactant and product is at its lowest found, in a cell of its own with the whole layer. But H2* was sought by landing the free molecule, so a lower form may lie behind a barrier. A path may pass through such a form, and the values still count from the given one.", "the_layer_alone_in_rev-vdW-DF2": {"copies_by_their_bonds": {"C to 1 Mo (×3); C to 2 Mo (×2); C to 3 Mo": 2}}, "search": "The learned potential PET-MAD began 18 scans and 40 guesses with the bonds half made, tried tops in 112 further arrangements of the spectators, and refined the lowest. DFT tried 3 of its lowest paths, and a lower one may exist. Moves between sites, of the spectators too, are taken to be faster than the step.", "known_errors": ["Against 15 barriers of small molecules on Ru, Rh, Ir and NiAl, derived from measurements (three are those of functionals that match molecular beams, one of them RPBE), the mean absolute error was 0.41 eV (46% of the mean size) in rev-vdW-DF2, 0.50 (55%) in r²SCAN+rVV10, 0.35 (39%) in optB88-vdW and 0.16 (18%) in RPBE. On average rev-vdW-DF2 put the 7 from the gas 0.56 eV (77%) too low, the 5 splittings on the surface 0.29 eV (31%) too low and the 3 recombinations 0.28 eV (22%) too high. In rev-vdW-DF2, 29 differences between them of over 0.2 eV (0.87 on average) were 58% off, and 86% had the right sign. So rev-vdW-DF2 missed our pass mark (0.2 eV and 25%, with differences under 50% off and 85% right in sign). RPBE met it. Trends between faces are barely tested. No measured case had a halogen, a precursor or a large ligand, or was on Mo or a silicide.", "That check is of clean faces. Among spectators only two values were checked, water's binding among O on Ru and CO's barrier to burning among O on Rh (with 0.44 of a layer, against the measured 0.5), and the mean absolute error was 0.18 eV (20% of the mean size) in rev-vdW-DF2, 0.33 (37%) in r²SCAN+rVV10, 0.18 (21%) in optB88-vdW and 0.27 (30%) in RPBE. These are too few for a pass.", "A lower arrangement may exist. A fragment that is no step's reactant has seldom had such a start.", "Of 161 random states and tops on covered faces, a search twice as long from another seed found one lower by over 0.1 eV for 29 (18%), by 1.12 eV at most, and only a higher one for 25. It found one for 1 of the 2 that had none.", "In 14 random cases with no spin in the narrower cells, VASP's r²SCAN+rVV10 gave the saddles' heights over their two ends within 0.008 eV of this program's on average (1.0% of their mean size), and 0.04 eV at worst."], "outcome": "The top is a saddle that was converged on DFT's forces, with a negative curvature along its mode. DFT relaxations from its two sides gave the structures before and after it. Those could stop at 0.05 eV/Å, so either may be a shelf and no true minimum.", "top_above_the_reactants_eV": {"covered": {"rev-vdW-DF2": 0.06, "r²SCAN+rVV10": 0.03, "optB88-vdW": 0.07, "RPBE": 0.09, "range": "0.06 eV, of values near zero (0.04 eV without RPBE)"}, "clean": {"rev-vdW-DF2": 0.07, "r²SCAN+rVV10": 0.05, "optB88-vdW": 0.09, "RPBE": 0.07}}, "top_above_the_free_molecule_eV": {"covered": {"rev-vdW-DF2": -0.33, "r²SCAN+rVV10": -0.44, "optB88-vdW": -0.27, "RPBE": -0.11, "range": "0.33 eV, 115% of their mean size (0.17 eV without RPBE)", "signs": "agree"}, "clean": {"rev-vdW-DF2": -0.33, "r²SCAN+rVV10": -0.45, "optB88-vdW": -0.27, "RPBE": -0.14}}, "top_above_the_products_eV": {"covered": {"rev-vdW-DF2": 1.07, "r²SCAN+rVV10": 1.17, "optB88-vdW": 1.06, "RPBE": 1.06, "range": "0.11 eV, 10% of their mean size (0.11 eV without RPBE)"}, "clean": {"rev-vdW-DF2": 1.08, "r²SCAN+rVV10": 1.18, "optB88-vdW": 1.08, "RPBE": 1.02}}, "reaction_energy_eV": {"covered": {"rev-vdW-DF2": -1.01, "r²SCAN+rVV10": -1.13, "optB88-vdW": -0.99, "RPBE": -0.97, "range": "0.16 eV, 16% of their mean size (0.14 eV without RPBE)", "signs": "agree"}, "clean": {"rev-vdW-DF2": -1.01, "r²SCAN+rVV10": -1.13, "optB88-vdW": -0.99, "RPBE": -0.95}}, "rise_of_the_top_from_the_clean_face_eV": {"rev-vdW-DF2": 0.0, "r²SCAN+rVV10": 0.01, "optB88-vdW": 0.0, "RPBE": 0.03, "range": "0.03 eV, of values near zero (0.01 eV without RPBE)", "signs": "too near zero to tell"}, "entrance": "PET-MAD pressed the molecule through the layer onto the slab and lifted it off in several ways, and DFT relaxed only the highest point of the lowest one or two, with the height of its centre held and springs that keep its bonds from stretching far, which can raise it. A point whose layer then moved by over 0.8 Å is passed over, so the easiest way in may be lower. It lay 3.6 Å from the slab, and at -0.05 eV against the free molecule in rev-vdW-DF2. So no clear barrier over the gas was seen, but the potential may hide one further in. The layer moved by up to 0.6 Å in that relaxation, so a point further in may lie higher.", "rates": {"about": "By transition-state theory, at kT/h over the highest in free energy of the top and the two sides, with no tunnelling, diffusion or count of equivalent paths. Where two fragments meet, a constant is per site, and is to be multiplied by both coverages. The adsorbate's atoms vibrate harmonically on a rigid slab, with imaginary modes and those under 50 cm⁻¹ raised to that, which understates the entropy of what is loosely bound. They leave out the layer's own vibrations and the entropy of its arrangements.", "°C": [200, 300, 400], "forward": {"rev-vdW-DF2_zero_point_change_to_the_top_eV": -0.09, "rev-vdW-DF2_prefactor_over_the_top_at_300_°C_per_s": "6.5e+12", "log10_rate_constant_per_s": {"rev-vdW-DF2": [13.0, 13.1, 13.1], "r²SCAN+rVV10": [13.0, 13.1, 13.1], "optB88-vdW": [12.9, 12.9, 13.0], "RPBE": [12.7, 12.8, 12.8], "range": [0.3, 0.3, 0.3], "range_without_RPBE": [0.1, 0.2, 0.1]}}, "backward": {"rev-vdW-DF2_zero_point_change_to_the_top_eV": -0.07, "rev-vdW-DF2_prefactor_over_the_top_at_300_°C_per_s": "4.0e+13", "log10_rate_constant_per_s": {"rev-vdW-DF2": [2.7, 4.8, 6.2], "r²SCAN+rVV10": [1.4, 3.7, 5.3], "optB88-vdW": [2.9, 4.8, 6.2], "RPBE": [2.9, 4.8, 6.2], "range": [1.5, 1.1, 0.9], "range_without_RPBE": [1.5, 1.1, 0.9]}}, "from_the_gas": {"about": "Of an ideal gas that is trapped at every collision, and then either leaves or takes this step, on 15 sites a nm². It assumes a free way to where the path begins, which may be a ready hole in the layer, so the real chance may be orders of magnitude lower.", "collisions_per_site_and_s_at_10_Pa": [57000.0, 52000.0, 48000.0], "log10_chance_per_collision_if_the_way_in_is_free": {"rev-vdW-DF2": [0.0, 0.0, 0.0], "r²SCAN+rVV10": [0.0, 0.0, 0.0], "optB88-vdW": [0.0, 0.0, 0.0], "RPBE": [-0.2, -0.3, -0.4], "range": [0.2, 0.3, 0.4], "range_without_RPBE": [0.0, 0.0, 0.0]}}}, "in_rev-vdW-DF2": {"apart": {"H2*": "H to 1 Mo (×2)", "H*": "H to 3 Mo"}, "along_the_path": {"before": {"eV_against_the_top_on_the_structures_mesh": -0.06, "parting_H1–H2_Å": 0.87, "bonded": "H to 1 Mo (×2)"}, "top": {"eV_against_the_top_on_the_structures_mesh": 0.0, "parting_H1–H2_Å": 1.08, "bonded": "H to 1 Mo (×2)"}, "after": {"eV_against_the_top_on_the_structures_mesh": -1.07, "parting_H1–H2_Å": 3.14, "bonded": "H to 3 Mo (×2)"}}, "at_the_top": {"bonds_to_the_slab_Å": {"H1–Mo(s)": [1.82], "H2–Mo(s)": [1.8]}, "bader_charge_e": -0.35, "bader_charges_e": {"H1": -0.17, "H2": -0.18}, "work_function_eV": {"the_layer_alone": 3.9, "with_it": 3.87}, "wavenumbers_cm-1": "829i 202 322 429 1599 1699", "to_the_nearest_spectators_Å": ["H1–H(l) 3.21", "H2–H(l) 4.48"], "structure_Å": "H1 0.00 0.00 1.54; H2 0.65 -0.84 1.73; Mo(s) 0.27 -0.88 -0.03; H(l) -2.74 1.23 2.66; H(l) 4.10 -3.67 2.09"}}, "notes": ["Some of the clean face's values are from a cell of another width."], "doubts": ["Some of these results are doubtful; see the notes after them."], "notes_on_the_results": {"doubts": ["On PET-MAD 6 of 56 starts of H2* broke up, so it may split where it reaches the slab, as most of those starts put it in a ready hole in the layer. Its state is only the lowest that stayed whole.", "On PET-MAD 17 of 40 starts of H2* on the clean face broke up, so it may split as it lands. Its state is only the lowest that stayed whole."]}, "run_times": ["a search for a fragment's layers with the learned potential PET-MAD (226 atoms): 3,383 s on 16 vCPUs (AMD EPYC).", "anneals by molecular dynamics, and relaxations with a learned potential, and not DFT (136 atoms): 85 s on one shared H100.", "relaxations with a learned potential, and not DFT (136 atoms): 2 s on one shared H100.", "rev-vdW-DF2 relaxation of a slab in our DFT code, 4 runs (136 atoms): 460 to 673 s each on 16 vCPUs (AMD EPYC).", "a run of our DFT code that needed more memory, 2 runs (136 to 138 atoms): 284 to 841 s each on 16 vCPUs (AMD EPYC, Intel Xeon).", "rev-vdW-DF2 single point on a slab in our DFT code, with a search for lower electronic states, 2 runs (136 to 138 atoms): 398 to 433 s each on 32 vCPUs (Intel Xeon).", "a search for a fragment's poses with the learned potential PET-MAD (102 atoms): 205 s on 16 vCPUs (AMD EPYC).", "a search for a step's saddles with the learned potential PET-MAD, 2 runs (102 to 138 atoms): 354 to 1,654 s each on 16 vCPUs (AMD EPYC).", "a search for a fragment's poses among spectators with the learned potential PET-MAD (138 atoms): 1,256 s on 16 vCPUs (Intel Xeon).", "rev-vdW-DF2 search for a saddle and its ends in our DFT code, with the learned potential PET-MAD choosing the steps (138 atoms): 2,863 s on 16 vCPUs (AMD EPYC).", "rev-vdW-DF2 single point on a slab in our DFT code, with a search for lower electronic states, 2 runs (136 atoms): 87 to 907 s each on 16 vCPUs (Intel Xeon).", "r²SCAN+rVV10 single point on a slab in our DFT code, with a search for lower electronic states, 2 runs (136 to 138 atoms): 314 to 457 s each on 16 vCPUs (AMD EPYC).", "optB88-vdW single point on a slab in our DFT code, with a search for lower electronic states, 2 runs (136 to 138 atoms): 116 to 118 s each on 16 vCPUs (AMD EPYC).", "RPBE single point on a slab in our DFT code, with a search for lower electronic states, 2 runs (136 to 138 atoms): 100 to 111 s each on 16 vCPUs (AMD EPYC).", "rev-vdW-DF2 force constants of an adsorbate by finite differences in our DFT code (138 atoms): 417 s on 16 vCPUs (AMD EPYC)."]}